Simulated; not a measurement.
{"fragment": "RhF6", "formula": "RhF6", "covered_by": "F*, 16 in the cell, or 10.1 a nm²", "face": "MnP-type RhSi(011)", "about": "Part of a network of reactions for the thermal atomic layer deposition of RhSi on itself. The slab was cut from the crystal at rev-vdW-DF2's lattice (a = 5.570, b = 3.107, c = 6.393 Å), and is 7.0 Å thick, with its lowest 50% of atoms held and Si outermost. In rev-vdW-DF2 it had the lowest surface energy of 38 endings of 9 low-index faces that aren't polar, each in its smallest cell, at chemical potentials midway between those of the film's equilibria with its two neighbouring solids. In rev-vdW-DF2's tests of this slab with Cl, CO and an adatom, a finer k-mesh than the energies' moved an energy of adsorption by up to 0.02 eV (1.2%), and more held layers by 0.05 eV (3.8%), where the percentages are of those energies' mean size. The film is taken to be this form of the crystal, though it may grow in another, or be amorphous.", "method": "Plane-wave PAW DFT in our DFT code. rev-vdW-DF2 made the structures and vibrations, from starts that learned potentials proposed, and r²SCAN+rVV10, optB88-vdW and RPBE are single points on those structures. optB88-vdW is close kin to rev-vdW-DF2, so their agreement shows little. RPBE has no dispersion, so it binds large fragments too weakly, to the slab and to each other. A star marks what is adsorbed. Energies are electronic, with no zero-point energy unless they say so. PET-MAD ran with D3 dispersion. The slab is Rh48Si48, with its lowest 48 atoms held, in a cell of 1.58 nm² by 25 Å, with a dipole correction. Its k-mesh is 2×2 shifted for structures and 2×2 shifted for energies, which are extrapolated from a Gaussian smearing of 0.2 eV. Each energy had a search for lower electronic states. rev-vdW-DF2's also tested for a magnet, and the other methods have spin only where it found one. In a bond or a structure the slab's atoms are marked (s) and the layer's (l), and z is from the slab's highest atom under the layer alone. Atoms count as bonded within 1.22 times the sum of their covalent radii plus 0.1 Å, and hollows of different stacking aren't told apart. Wavenumbers are with the slab held still, so by the reduced mass the stretch of a bond to one of its atoms is too low, by up to about half where that atom is much the lighter. The layer is held still too, so the stretch of a heavy atom's bond to one of its light atoms can be several times too low. The layer's copies are spectators, and whatever the equation names is added to them. Every structure has that same count, which stay whole on the slab but are arranged anew, and its energy is taken against the layer alone, as its own search arranged it, which needn't be the lowest way. What is added can squeeze the spectators into the rest of a small cell, which can cost more than on a wide face at this coverage. Only a metal atom that is added, bare or in a complex, may bond to spectators, and not if one of its ligands is their like. Any other bond to one counts as another species, and so as another step. Whether such a layer would form, or last at a process's temperature, isn't tested here.", "the_layer_alone_in_rev-vdW-DF2": {"copies_by_their_bonds": {"F to 1 Si": 13, "F to 1 Rh and 1 Si": 3}, "it_rebuilds_the_face": "It moves atoms of the slab by up to about 1.8 Å."}, "known_errors": ["Against 9 binding energies of H, O and small molecules on Ru, Rh and Ir, derived from measurements, the mean absolute error was 0.33 eV (29% of the mean size) in rev-vdW-DF2, 0.49 (43%) in r²SCAN+rVV10, 0.33 (29%) in optB88-vdW and 0.29 (25%) in RPBE. In rev-vdW-DF2, all of them were too strong. RPBE's error is mostly that of NH₃ and two alkanes, which it binds too weakly or not at all. In rev-vdW-DF2, 7 differences between them of over 0.2 eV (0.61 on average) were 25% off, and 100% had the right sign. So rev-vdW-DF2 missed our pass mark (0.2 eV and 25%, with differences under 50% off and 85% right in sign). Trends between faces are barely tested. No measured case had a halogen, a precursor or a large ligand, or was on Mo or a compound.", "In all 26 whole reactions that were checked against tabulated enthalpies (of metal halides, carbonyls and RuO₄), all four methods put the way from the gaseous precursor to the film too far uphill, by a mean 1.6 to 1.9 eV a molecule (47% to 57% of the mean size). Their spread doesn't show this error, and how it's shared among the steps is unknown.", "That check is of clean faces. Among spectators only two values were checked, water's binding among O on Ru and CO's barrier to burning among O on Rh (with 0.44 of a layer, against the measured 0.5), and the mean absolute error was 0.18 eV (20% of the mean size) in rev-vdW-DF2, 0.33 (37%) in r²SCAN+rVV10, 0.18 (21%) in optB88-vdW and 0.27 (30%) in RPBE. These are too few for a pass.", "A lower arrangement may exist. A fragment that is no step's reactant has seldom had such a start.", "Of 161 random states and tops on covered faces, a search twice as long from another seed found one lower by over 0.1 eV for 29 (18%), by 1.12 eV at most, and only a higher one for 25. It found one for 1 of the 2 that had none.", "In 14 random cases with no spin in the narrower cells, VASP's r²SCAN+rVV10 gave the saddles' heights over their two ends within 0.008 eV of this program's on average (1.0% of their mean size), and 0.04 eV at worst."], "search": "The learned potential PET-MAD relaxed 112 starts, and then 64 changes to the lowest. The starts brought the free molecule down onto the layer or into a hole in it, or took its poses from the clean face, so a lower form may lie behind a barrier. Some were set aside, as it broke up (27 starts); one of the slab's atoms left its site (13 starts); it bonded to a spectator (3 starts). Another learned potential relaxed the lowest again. DFT relaxed 2 of the proposed structures.", "reaction": "RhF6(g) → RhF6*", "its_energy_eV": {"covered": {"r²SCAN+rVV10": -6.51, "optB88-vdW": -5.96, "RPBE": -3.85, "signs": "agree"}, "clean": {"rev-vdW-DF2": -6.28, "r²SCAN+rVV10": -6.87, "optB88-vdW": -6.59, "RPBE": -5.44}}, "rise_from_the_clean_face_eV": {"rev-vdW-DF2": 0.85, "r²SCAN+rVV10": 0.35, "optB88-vdW": 0.62, "RPBE": 1.59, "range": "1.24 eV, 145% of their mean size (0.50 eV without RPBE)", "signs": "agree"}, "in_rev-vdW-DF2": {"bonded": "F to 1 Si (×3); F to 1 Rh", "bonded_on_the_clean_face": "F to 1 Si (×2); F to 1 Rh", "bonds_to_the_slab_Å": {"F2–Si(s)": [1.73], "F4–Si(s)": [1.69], "F5–Si(s)": [1.69], "F7–Rh(s)": [2.2]}, "own_bonds_Å": {"Rh1–F2": 2.17, "Rh1–F3": 1.88, "Rh1–F4": 2.06, "Rh1–F5": 2.07, "Rh1–F6": 1.88, "Rh1–F7": 2.03}, "bader_charge_e": -2.4, "bader_charges_e": {"Rh1": 1.6, "F2": -0.81, "F3": -0.51, "F4": -0.76, "F5": -0.76, "F6": -0.49, "F7": -0.67}, "work_function_eV": {"the_layer_alone": 6.81, "with_it": 7.25}, "to_the_nearest_spectators_Å": ["F2–F(l) 2.41", "F4–F(l) 2.48", "F5–F(l) 2.49"], "structure_Å": "Rh1 0.00 0.00 1.40; F2 -0.84 -1.65 0.28; F3 -0.60 -0.78 3.01; F4 1.80 -1.01 1.41; F5 -1.75 1.09 1.26; F6 0.80 1.51 2.18; F7 0.61 0.69 -0.41; Si(s) -0.05 -2.93 -0.59; Si(s) 2.82 -1.13 0.07; Si(s) -2.32 2.09 0.01; Rh(s) -0.03 -0.46 -2.18; F(l) 0.45 -3.63 0.79; F(l) 4.13 -1.61 0.82; F(l) -3.50 2.81 0.81"}, "doubts": ["Some of these results are doubtful; see the notes after them."], "notes_on_the_results": {"doubts": ["RhF6*, with the layer, moves an atom of the slab by about 1.83 Å, so it doesn't simply lie on the face as that was cut.", "On PET-MAD 33 of 112 starts of RhF6* broke up, so it may split where it reaches the slab, as most of those starts put it in a ready hole in the layer. Its state is only the lowest that stayed whole.", "On PET-MAD 75 of 112 starts of RhF6* on the clean face broke up, so it may split as it lands. Its state is only the lowest that stayed whole."]}, "run_times": ["a search for a fragment's layers with the learned potential PET-MAD (128 atoms): 7,575 s on 16 vCPUs (AMD EPYC).", "anneals by molecular dynamics, and relaxations with a learned potential, and not DFT (112 atoms): 118 s on one shared H100.", "relaxations with a learned potential, and not DFT, 2 runs (112 to 119 atoms): 2 to 3 s each on one shared H100.", "rev-vdW-DF2 relaxation of a slab in our DFT code, 7 runs (112 to 119 atoms): 119 to 453 s each on 16 vCPUs (AMD EPYC, Intel Xeon).", "rev-vdW-DF2 single point on a slab in our DFT code, with a search for lower electronic states, 4 runs (112 to 119 atoms): 35 to 726 s each on 16 vCPUs (AMD EPYC, Intel Xeon).", "a search for a fragment's poses with the learned potential PET-MAD (103 atoms): 1,405 s on 16 vCPUs (AMD EPYC).", "a search for a fragment's poses among spectators with the learned potential PET-MAD (119 atoms): 1,573 s on 16 vCPUs (Intel Xeon).", "r²SCAN+rVV10 single point on a slab in our DFT code, with a search for lower electronic states, 2 runs (112 to 119 atoms): 165 to 392 s each on 16 vCPUs (AMD EPYC, Intel Xeon).", "optB88-vdW single point on a slab in our DFT code, with a search for lower electronic states, 2 runs (112 to 119 atoms): 78 to 143 s each on 16 vCPUs (Intel Xeon).", "RPBE single point on a slab in our DFT code, with a search for lower electronic states, 2 runs (112 to 119 atoms): 32 to 85 s each on 16 vCPUs (AMD EPYC, Intel Xeon).", "rev-vdW-DF2 force constants of an adsorbate by finite differences in our DFT code, 2 runs (119 atoms): 682 to 924 s each on 16 vCPUs (Intel Xeon)."]}